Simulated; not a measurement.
{"material": "amorphous SiO₂/largely crystalline HfO₂ with an oxide layer of 75% Sr and 25% Mg", "family": "dipole layers between amorphous silica and largely crystalline hafnia", "design": {"dopant": "Mg", "codopant": "Sr", "share": 75}, "added_cations_1e14_per_cm2": {"Mg": 1.81, "Sr": 5.44}, "method": "Learned potentials made this structure. NEP89 quenched the two films, and PET-MAD relaxed them, and then, with every mass set to 25 u, melted the middle of the stack at 5000 K, held it at 3200 K for 4.5 ps, cooled it to 1400 K in 9 ps and then to 100 K, and relaxed it. r²SCAN at 500 eV (PAW, Γ point, dipole correction) then relaxed it for up to 12 steps, towards 0.12 eV/Å. Atoms tagged 0 stayed where the potentials put them, and those tagged 2 moved as one body. The undoped stacks' and crystalline oxides' values were calculated beforehand in the DFT code, with the same PAW files. A threshold shift is the vacuum step of a blank, which is the same stack with a layer of HfO₂, less this stack's.", "check_against_measurements": "This method missed its check: for six elements, differences between mean shifts were 0.32 V off, where 0.25 was allowed and predicting no change gives 0.44. That supports a large change's direction, and not its size. The other quantities are unchecked. Measured with Sr alone, in other stacks: the most negative of five caps of unknown dose (Kirsch et al., Applied Physics Letters, 2008), whose shifts were 0.25 to 0.6 V in size (Sivasubramani et al., VLSI Symposium 2007).", "limits": "There is no silicon channel, gate metal or fixed charge, and the layer was put at the interface by hand. The potentials have no explicit long-range electrostatics. PET-MAD's energies favour large dipoles more than r²SCAN's do, so it probably exaggerates differences between layers. The slab's free faces can set its gap. The melt's height is fixed by an assumed volume for each oxide, which the added thickness mostly repeats.", "note": "This is one small glass. Its step scatters from glass to glass by 0.6 to 1.2 V, depending on the layer, so only the mean of many is a prediction. A state's shares are as the DFT code divides it among the atoms, and another division would give other shares.", "zero_of_the_shifts": "The blank only adds HfO₂ to HfO₂, which should shift nothing, yet its vacuum step lies 0.26 ± 0.05 V from that of the stack with no layer, for an unknown cause. So the zero of these shifts is unsure by about that much, and those from the blank were mostly more negative than the measured ones.", "threshold_shift_of_all_cells_V": {"mean": -1.016, "standard_error": 0.078, "cells": 127, "mean_from_the_stack_with_no_layer": -0.744}, "r2SCAN": {"vacuum_step_hafnia_less_silica_eV": -0.661, "slab_gap_eV": 4.208, "highest_filled_state_shares": {"Si": 0.0, "O": 0.96, "Hf": 0.04, "Sr": 0.01, "Mg": 0.0}, "lowest_empty_state_shares": {"Si": 0.0, "O": 0.4, "Hf": 0.6, "Sr": 0.0, "Mg": 0.0}, "threshold_shift_V": -1.192, "largest_force_left_eV_per_angstrom": 0.328, "dopants": {"Mg": {"effective_coordination_number": 4.38, "oxygen_bond_angstrom": 2.013, "share_of_its_oxygens_on_Si": 0.57, "share_of_its_oxygens_on_Hf": 0.57}, "Sr": {"effective_coordination_number": 5.57, "oxygen_bond_angstrom": 2.567, "share_of_its_oxygens_on_Si": 0.43, "share_of_its_oxygens_on_Hf": 0.68}}, "Si_O_Si_bridges": 42, "oxygens_on_one_Si": 12, "O_O_bonds": 0}, "structure_from_the_learned_potentials": {"cell_angstrom": [10.5, 10.5, 29.0], "elements": "Si Si Si O O O O O Si O O O O O O O O O Si O Si O O O Si O O O O O Si O Si O O Si Si O Si Si Si O O O Si O O O Si O O Si O Si Si O O O O O O O O Si O O O Si Si O Si Si Hf O O Hf Hf O Hf O O O O O O Hf O Hf O Hf Hf O O Hf Hf O O O O Hf O O Hf O O O O Hf Hf Hf O Hf O O O O O Hf O O O O O Hf O Hf Hf O Hf O O O Hf O Hf O O O O O Hf O O O Sr Sr O O O O Sr Sr Mg O Mg O O Sr O Sr", "tags": "1010001100100101101101001010101101011000111101100110110100011001010110001221222122211212222212121222111211211122111121211121212211112222212111211111111111111111", "positions_angstrom": [[5.27, 5.4, 11.56], [5.356, 6.507, 6.06], [5.539, 1.564, 9.375], [4.18, 5.397, 5.9], [1.628, 4.806, 5.828], [1.114, 8.47, 7.995], [4.865, 2.4, 10.556], [7.654, 5.57, 14.901], [8.049, 5.33, 6.272], [6.78, 2.412, 8.725], [10.284, 1.356, 11.021], [6.089, 2.103, 6.208], [2.906, 4.525, 8.124], [1.574, 0.038, 12.422], [0.042, 10.028, 6.196], [8.292, 4.228, 12.527], [6.774, 5.866, 11.331], [6.75, 5.894, 5.467], [3.181, 5.548, 9.334], [5.824, 9.414, 12.406], [1.043, 8.726, 6.402], [5.482, 8.116, 9.976], [2.514, 9.02, 5.843], [9.442, 9.755, 8.528], [0.708, 1.75, 9.686], [4.476, 9.098, 7.747], [4.545, 6.556, 12.414], [7.927, 3.803, 6.781], [4.124, 6.422, 14.987], [8.487, 1.21, 6.978], [8.38, 5.537, 11.518], [2.079, 0.905, 9.938], [0.017, 8.71, 9.152], [0.46, 4.434, 12.279], [3.513, 2.834, 6.187], [2.116, 10.135, 10.923], [0.163, 0.975, 12.618], [0.571, 7.324, 5.742], [4.574, 1.642, 6.56], [4.758, 7.742, 8.581], [4.232, 2.76, 11.987], [0.916, 9.078, 10.482], [5.982, 0.173, 10.094], [4.309, 1.548, 13.05], [0.358, 5.767, 6.181], [0.932, 3.323, 9.818], [3.617, 9.611, 10.927], [5.62, 6.753, 7.643], [9.351, 6.058, 8.707], [2.001, 5.538, 10.434], [8.929, 5.136, 10.0], [4.083, 9.208, 6.166], [4.553, 5.173, 10.124], [1.47, 4.155, 11.105], [9.804, 0.37, 7.4], [9.676, 7.422, 9.506], [4.896, 7.964, 5.441], [0.142, 5.61, 7.802], [4.504, 1.344, 8.165], [0.745, 2.103, 13.634], [2.715, 3.296, 11.77], [0.369, 1.413, 8.104], [4.37, 0.25, 5.742], [8.165, 4.186, 14.16], [9.456, 5.36, 5.446], [3.144, 8.449, 13.524], [3.315, 7.041, 8.747], [3.446, 6.896, 13.574], [5.25, 9.44, 10.904], [8.207, 6.273, 7.593], [3.06, 4.377, 6.5], [7.349, 2.369, 7.189], [6.338, 10.389, 17.144], [9.871, 5.172, 23.502], [6.375, 7.979, 23.558], [8.164, 8.176, 18.841], [1.125, 9.13, 23.127], [9.873, 10.422, 23.504], [8.122, 3.879, 23.131], [9.305, 3.69, 18.831], [1.123, 7.66, 21.736], [1.122, 5.136, 21.544], [2.872, 5.172, 23.498], [9.943, 1.35, 19.907], [2.782, 3.421, 14.863], [2.873, 1.296, 22.028], [9.5, 0.084, 13.281], [8.125, 9.129, 23.131], [6.37, 2.729, 23.559], [6.372, 1.293, 22.033], [1.123, 3.88, 23.126], [8.121, 2.408, 21.745], [2.467, 9.069, 19.275], [2.874, 6.546, 22.028], [8.172, 5.206, 19.405], [4.632, 10.385, 21.546], [1.716, 8.196, 16.393], [2.874, 7.982, 23.554], [4.628, 5.136, 21.546], [4.624, 3.88, 23.129], [3.481, 6.601, 19.796], [1.047, 5.519, 16.088], [0.935, 10.304, 19.454], [8.124, 7.659, 21.742], [9.571, 7.689, 15.021], [8.013, 1.02, 17.519], [8.122, 5.133, 21.548], [1.185, 4.298, 14.204], [9.492, 6.052, 15.99], [2.801, 9.74, 16.989], [4.626, 7.66, 21.74], [9.871, 1.294, 22.031], [4.426, 10.332, 18.217], [1.257, 0.404, 17.553], [4.104, 7.991, 17.445], [6.446, 6.486, 19.818], [8.122, 10.384, 21.549], [4.564, 1.738, 19.124], [6.372, 5.17, 23.505], [9.822, 9.246, 18.857], [4.199, 5.245, 17.417], [7.787, 8.878, 17.005], [1.122, 10.385, 21.544], [8.14, 2.048, 19.16], [9.876, 7.981, 23.554], [4.39, 8.458, 19.396], [4.627, 9.13, 23.129], [1.121, 2.409, 21.737], [2.918, 6.544, 16.557], [6.376, 9.08, 19.105], [3.657, 3.512, 19.33], [9.482, 6.636, 19.948], [6.374, 6.543, 22.032], [4.624, 2.41, 21.739], [9.872, 6.545, 22.03], [6.374, 10.42, 23.507], [2.874, 10.422, 23.497], [2.647, 1.234, 19.912], [2.871, 2.732, 23.552], [6.376, 1.334, 19.936], [4.809, 5.097, 19.306], [6.608, 3.866, 19.17], [9.874, 2.731, 23.556], [8.419, 6.335, 17.673], [9.846, 9.885, 16.317], [5.116, 3.704, 15.663], [3.189, 0.154, 15.313], [2.045, 6.067, 13.502], [8.977, 6.812, 12.269], [7.272, 2.942, 14.573], [1.217, 3.433, 19.49], [7.23, 7.749, 13.897], [2.6, 1.599, 14.206], [5.37, 1.89, 17.313], [4.434, 9.909, 13.956], [6.095, 10.119, 15.168], [5.143, 4.038, 12.479], [7.141, 0.996, 13.251], [9.688, 4.256, 14.848], [0.468, 7.987, 12.979]]}, "structure_after_r2SCAN": {"cell_angstrom": [10.5, 10.5, 29.0], "elements": "Si Si Si O O O O O Si O O O O O O O O O Si O Si O O O Si O O O O O Si O Si O O Si Si O Si Si Si O O O Si O O O Si O O Si O Si Si O O O O O O O O Si O O O Si Si O Si Si Hf O O Hf Hf O Hf O O O O O O Hf O Hf O Hf Hf O O Hf Hf O O O O Hf O O Hf O O O O Hf Hf Hf O Hf O O O O O Hf O O O O O Hf O Hf Hf O Hf O O O Hf O Hf O O O O O Hf O O O Sr Sr O O O O Sr Sr Mg O Mg O O Sr O Sr", "tags": "1010001100100101101101001010101101011000111101100110110100011001010110001221222122211212222212121222111211211122111121211121212211112222212111211111111111111111", "positions_angstrom": [[5.24, 5.375, 11.449], [5.356, 6.507, 6.06], [5.548, 1.559, 9.364], [4.18, 5.397, 5.9], [1.628, 4.806, 5.828], [1.114, 8.47, 7.995], [4.889, 2.404, 10.534], [7.424, 5.341, 14.707], [8.049, 5.33, 6.272], [6.78, 2.412, 8.725], [10.17, 1.341, 10.954], [6.089, 2.103, 6.208], [2.906, 4.525, 8.124], [1.546, 0.163, 12.367], [0.042, 10.028, 6.196], [8.276, 4.109, 12.365], [6.74, 5.848, 11.324], [6.75, 5.894, 5.467], [3.208, 5.542, 9.315], [5.686, 9.333, 12.339], [1.043, 8.726, 6.402], [5.522, 8.109, 9.936], [2.514, 9.02, 5.843], [9.442, 9.755, 8.528], [0.653, 1.78, 9.68], [4.476, 9.098, 7.747], [4.328, 6.526, 12.086], [7.927, 3.803, 6.781], [4.31, 7.0, 14.661], [8.487, 1.21, 6.978], [8.351, 5.512, 11.488], [2.025, 0.959, 9.937], [0.017, 8.71, 9.152], [0.518, 4.611, 12.279], [3.513, 2.834, 6.187], [2.092, 10.161, 10.896], [0.073, 0.984, 12.54], [0.571, 7.324, 5.742], [4.574, 1.642, 6.56], [4.758, 7.742, 8.581], [4.176, 2.77, 11.92], [0.895, 9.104, 10.477], [6.026, 0.181, 10.1], [4.23, 1.55, 12.957], [0.358, 5.767, 6.181], [0.808, 3.364, 9.834], [3.61, 9.7, 10.727], [5.62, 6.753, 7.643], [9.351, 6.058, 8.707], [2.035, 5.545, 10.41], [8.897, 5.122, 9.958], [4.083, 9.208, 6.166], [4.611, 5.088, 9.986], [1.444, 4.195, 11.074], [9.804, 0.37, 7.4], [9.681, 7.42, 9.497], [4.896, 7.964, 5.441], [0.142, 5.61, 7.802], [4.504, 1.344, 8.165], [0.58, 2.165, 13.522], [2.657, 3.262, 11.674], [0.369, 1.413, 8.104], [4.37, 0.25, 5.742], [8.05, 4.002, 13.978], [9.456, 5.36, 5.446], [2.87, 8.504, 12.98], [3.315, 7.041, 8.747], [3.414, 7.045, 13.298], [5.214, 9.429, 10.823], [8.207, 6.273, 7.593], [3.06, 4.377, 6.5], [7.349, 2.369, 7.189], [5.838, 10.401, 16.841], [9.348, 5.156, 23.022], [5.851, 7.963, 23.077], [7.65, 8.158, 18.469], [0.602, 9.114, 22.646], [9.35, 10.406, 23.023], [7.599, 3.864, 22.651], [8.771, 3.718, 18.274], [0.6, 7.644, 21.256], [0.598, 5.12, 21.064], [2.349, 5.156, 23.017], [9.439, 1.386, 19.433], [2.656, 3.389, 14.76], [2.35, 1.281, 21.547], [9.463, 0.034, 13.215], [7.602, 9.113, 22.65], [5.847, 2.714, 23.078], [5.849, 1.277, 21.553], [0.599, 3.864, 22.645], [7.597, 2.393, 21.264], [1.939, 9.085, 18.817], [2.351, 6.53, 21.547], [7.632, 5.194, 18.952], [4.108, 10.37, 21.065], [1.432, 8.193, 15.696], [2.351, 7.966, 23.073], [4.105, 5.121, 21.066], [4.1, 3.864, 22.648], [2.965, 6.601, 19.319], [0.78, 5.457, 15.992], [0.41, 10.324, 18.982], [7.6, 7.643, 21.261], [9.23, 7.581, 14.999], [7.554, 0.988, 17.148], [7.599, 5.117, 21.067], [1.032, 4.255, 14.201], [9.178, 5.909, 15.854], [2.325, 9.693, 16.614], [4.102, 7.645, 21.259], [9.348, 1.278, 21.55], [3.921, 10.37, 17.867], [0.734, 0.358, 17.065], [3.649, 8.031, 17.082], [5.934, 6.489, 19.373], [7.599, 10.368, 21.068], [4.047, 1.785, 18.692], [5.849, 5.154, 23.024], [9.306, 9.24, 18.441], [3.973, 5.331, 16.873], [7.25, 8.831, 16.63], [0.598, 10.37, 21.063], [7.628, 2.075, 18.735], [9.353, 7.966, 23.074], [3.877, 8.504, 19.04], [4.104, 9.114, 22.648], [0.598, 2.393, 21.256], [2.672, 6.593, 15.975], [5.868, 9.086, 18.742], [3.13, 3.568, 18.748], [8.986, 6.605, 19.481], [5.851, 6.528, 21.551], [4.1, 2.395, 21.258], [9.349, 6.529, 21.549], [5.85, 10.404, 23.026], [2.351, 10.407, 23.016], [2.119, 1.277, 19.435], [2.348, 2.716, 23.071], [5.868, 1.328, 19.474], [4.304, 5.138, 18.808], [6.078, 3.854, 18.739], [9.35, 2.716, 23.075], [7.838, 6.351, 17.281], [9.257, 9.998, 15.931], [5.057, 3.674, 15.351], [2.966, 0.104, 15.04], [2.156, 6.087, 13.826], [8.987, 6.734, 12.254], [7.188, 2.719, 14.326], [0.706, 3.462, 18.984], [6.765, 7.721, 14.256], [2.465, 1.613, 14.017], [4.959, 1.883, 16.926], [4.207, 9.914, 13.697], [5.825, 10.159, 14.879], [5.048, 4.066, 12.439], [7.023, 0.853, 12.938], [9.516, 4.103, 14.748], [0.317, 8.024, 13.13]]}, "run_times": ["melt and quench of 2 cells with the learned potential PET-MAD, 64 runs (160 atoms): 2,063 to 6,401 s each on 4 vCPUs (AMD EPYC, Intel Xeon).", "r²SCAN relaxation, 127 runs (160 atoms): 87 to 799 s each on 16 vCPUs (AMD EPYC, Intel Xeon).", "HSE06 single point, 4 runs (160 atoms): 402 to 529 s each on 16 vCPUs (AMD EPYC)."]}